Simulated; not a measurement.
{"formula": "SrAl2Si2", "space_group": "P-3m1", "property": "electric field gradients and quadrupole couplings", "method": {"name": "r²SCAN", "program": "dft", "known_error": "In our tests on 74 crystals, 83 quadrupole couplings of various elements lay typically 10% from the measured ones, and within 25% four times in five, though small ones can be far off."}, "notes": ["The gradients are for atoms at rest. Vzz is the tensor's principal value of largest size. A coupling is the size of eQVzz/h, for the isotope's tabulated quadrupole moment Q (Stone, IAEA, INDC(NDS)-0833, 2021)."], "caution": "Some of these results are doubtful; see the notes after them.", "structure": {"cell": {"a": 4.191, "c": 7.442}, "sites": [["Sr", "1a", 0, 0, 0], ["Al", "2d", "1/3", "2/3", 0.3757], ["Si", "2d", "1/3", "2/3", 0.7226]], "relaxed_in": "r²SCAN", "starting_structure": "a calculated one from the Materials Project"}, "values": {"sites": {"Sr": {"Vzz_1e21_V_per_m2": -1.2, "asymmetry": 0.0, "isotope": "87Sr", "quadrupole_coupling_size_MHz": 8.86, "highest_NQR_line_MHz": 1.48}, "Al": {"Vzz_1e21_V_per_m2": 0.29, "asymmetry": 0.0, "Vzz_axis": "along c (towards a neighbouring Si)", "isotope": "27Al", "quadrupole_coupling_size_MHz": 1.01, "highest_NQR_line_MHz": 0.303}, "Si": {"Vzz_1e21_V_per_m2": -0.33, "asymmetry": 0.0}}}, "ground_state": {"method": "r²SCAN", "program": "dft", "energy_above_hull_meV_per_atom": 0, "magnetic_order": "none"}, "notes_on_the_results": {"notes": ["By Löwdin's projections, Al's p orbital along the axis of Vzz holds 0.64 electrons, and the two across it 0.63 each on average. These counts move charge from anions to cations, so they compare only between sites with like neighbours, and to about 0.03 electron. So small an imbalance says little about the gradient.", "At Sr and Si, a coarser mesh of k-points may change the gradient by up to a quarter, or by 0.04 × 10²¹ V/m² where it is small.", "The remaining notes are on the crystal's structure and ground state.", "Learned potentials relaxed some other structures of this formula and put them higher, and DFT didn't calculate them, so one may still be lower."]}, "run_times": {"this_property": ["r²SCAN single point with electric field gradients (5 atoms, 4,400 k-points): 4 s on 16 vCPUs (AMD EPYC).", "r²SCAN single point with electric field gradients (5 atoms, 1,944 k-points): 7 s on 4 vCPUs (AMD EPYC).", "r²SCAN single point (5 atoms, 972 k-points): 5 s on 4 vCPUs (AMD EPYC).", "Together these used 1.9 vCPU-minutes."]}}